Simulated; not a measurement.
{"title": "Diffusion of B through Ti₃SiC₂, as an interstitial", "series": ["B in conducting carbides, between the sites", "Light impurities in Ti₃SiC₂, between the sites"], "method": "Plane-wave PAW DFT in VASP 6.6.1, in a neutral periodic cell of the ideal crystal, of fixed size, with no spin–orbit coupling. The supercells have no spin, though PBEsol tested the guest's main structures for a moment. The learned potentials PET-OMat-S 1.0 and PET-MAD-S 1.6 proposed structures and shaped the optimiser's steps, and give none of the values. r²SCAN relaxed them with quicker settings: a coarse 2×2×2 k-mesh, a smearing of 0.2 eV, a cutoff of 400 eV, and softer PAW datasets, some with fewer semicore shells. Those also gave the guest's force constants, by central differences with the host held still. Its final energies are single points at 500 eV, with the recommended or harder datasets, on a 5×5×4 mesh in the coarse mesh's density (Harris's energy), extrapolated from a smearing of 0.1 eV to none. For those each structure was given any symmetry that it had within 0.1 Å, and stretched to those datasets' lattice, which was relaxed at 800 eV. r²SCAN+rVV10, PBEsol and RPBE gave single points at those structures on the coarse mesh, stretched to each one's own lattice (for r²SCAN+rVV10 only to first order, by the pressure), and take r²SCAN's correction for the mesh and its force constants. Each relaxed its own gases and elements.", "search": "Between them the potentials found 26 forms and tried 74 paths. r²SCAN's runs on those that could matter numbered 24 for single points, 1 for relaxations and 10 for searches for saddles. Each new saddle that converged was followed down to its ends. Twenty random cases were searched again, harder and from another seed but with the same potentials. They gave no path that was over 0.02 eV (1%) lower. The guest may push out a host atom that stays near, but the crystal has no other defect. In a real film, grain boundaries are often much faster than the lattice.", "definitions": "A migration barrier is the highest saddle of the lowest path found on which the guest can travel without end in those directions, over its lowest form. Directions are on the conventional cell's three axes. The diffusivity is a lone interstitial's, from harmonic transition-state theory for each hop found, summed over the crystal's network of them. It counts only the guest's own vibrations, and leaves out the host's, tunnelling, recrossing, expansion, melting and changes of phase. The theory fails where a barrier is under a few kT, and an error of 0.1 eV is 0.75 decades at 400 °C. The activation energy and D₀ are those of the tangent to ln D against 1/kT. The permeability is the interstitials' steady flux times a film's thickness, with 1 bar of each named gas on one side and no guest on the other. It assumes a dilute solution, surfaces in equilibrium with the gases, and that no compound of the guest forms, so under a reactive gas it's only a coefficient, to be scaled down to the guest's real activity. A relaxation volume is the defect's swelling of the crystal at a fixed shape: the rise in the cell's pressure times its volume, over the bulk modulus for an even scaling of the perfect crystal. A free crystal's can differ much where the crystal is anisotropic or its atoms shift under pressure, and a small one even in sign. The strain energy is roughly what the even swelling would release, and hasn't been taken off.", "known_errors": "The main method was set against measurements of B, C, N or O in compounds: 1 of its activation energies was off by 8% (0.17 eV too high). That had too few cases for a verdict. Any other quantity here is unchecked. In tests, a still finer mesh moved barriers by up to 0.04 eV (3%) in eight cases, harder datasets at 600 eV by up to 0.01 eV (1%) in six, and a self-consistent density by as much in five. The fine mesh's own correction can be 0.2 eV (about 10%), so the path that the coarse one chose may not be quite the lowest. The cell's size wasn't tested. Relaxation volumes come from the coarse mesh, and were up to 12% off for five interstitials, and probably about 20% for copper's vacancy, though one doubtful test gave 50%. A hop that seemed to lie well under the highest had only one single point, which can miss its top.", "host": {"name": "Ti₃SiC₂", "structure": "layered MAX phase", "space_group": "P6_3/mmc (194)", "r²SCAN lattice constants, Å": [3.07, 3.07, 17.682], "r²SCAN bulk modulus, under a uniform stretch with no relaxation, GPa": 207, "supercell": "192 sites, about 12 Å or more from their images", "formation energy, eV per atom": {"r²SCAN": -0.96, "r²SCAN+rVV10": -0.98, "PBEsol": -0.92, "RPBE": -0.85}, "r²SCAN mean Bader charges, e": {"Ti": 1.59, "Si": -1.03, "C": -1.88}}, "traps": "In r²SCAN, the C vacancy binds this guest by 1.65 eV. In r²SCAN, the Si vacancy binds this guest by 0.61 eV. In r²SCAN, the Ti vacancy binds this guest by 1.15 eV. That vacancy isn't a plain one: when alone a host atom takes another element's site. Such traps lower the effective diffusivity, but not the steady permeation by interstitials.", "values": {"migration barrier within the (0 0 1) plane, eV": {"static": {"r²SCAN": 1.43, "r²SCAN+rVV10": 1.46, "PBEsol": 1.48, "RPBE": 1.36}, "with zero-point energies": {"r²SCAN": 1.39, "r²SCAN+rVV10": 1.42, "PBEsol": 1.44, "RPBE": 1.33}}, "migration barrier in all three dimensions, eV": {"static": {"r²SCAN": 3.99, "r²SCAN+rVV10": 4.07, "PBEsol": 3.9, "RPBE": 3.64}, "with zero-point energies": {"r²SCAN": 4.02, "r²SCAN+rVV10": 4.1, "PBEsol": 3.94, "RPBE": 3.68}}, "agreement": "r²SCAN, r²SCAN+rVV10, PBEsol and RPBE put the lowest static barrier from 1.36 to 1.48 eV, a spread of 8% of r²SCAN's value.", "diffusivity in the fastest direction": {"direction, in r²SCAN at 400 °C": "within the (0 0 1) plane", "log₁₀ D, with D in m²/s": {"100 °C": {"r²SCAN": -25.1, "r²SCAN+rVV10": -25.5, "PBEsol": -25.8, "RPBE": -24.2}, "400 °C": {"r²SCAN": -16.6, "r²SCAN+rVV10": -16.8, "PBEsol": -17.0, "RPBE": -16.1}, "800 °C": {"r²SCAN": -12.6, "r²SCAN+rVV10": -12.7, "PBEsol": -12.9, "RPBE": -12.2}}, "activation energy at 400 °C, eV": {"r²SCAN": 1.43, "r²SCAN+rVV10": 1.46, "PBEsol": 1.47, "RPBE": 1.36}, "log₁₀ D₀ at 400 °C, with D₀ in m²/s": {"r²SCAN": -5.9, "r²SCAN+rVV10": -5.9, "PBEsol": -5.9, "RPBE": -5.9}}, "diffusivity in the slowest direction": {"direction, in r²SCAN at 400 °C": "along [0 0 1]", "log₁₀ D, with D in m²/s": {"100 °C": {"r²SCAN": -59.2, "r²SCAN+rVV10": -60.3, "PBEsol": -58.1, "RPBE": -54.6}, "400 °C": {"r²SCAN": -35.0, "r²SCAN+rVV10": -35.7, "PBEsol": -34.4, "RPBE": -32.5}, "800 °C": {"r²SCAN": -23.9, "r²SCAN+rVV10": -24.3, "PBEsol": -23.5, "RPBE": -22.3}}, "activation energy at 400 °C, eV": {"r²SCAN": 4.01, "r²SCAN+rVV10": 4.09, "PBEsol": 3.93, "RPBE": 3.67}, "log₁₀ D₀ at 400 °C, with D₀ in m²/s": {"r²SCAN": -5.0, "r²SCAN+rVV10": -5.0, "PBEsol": -5.0, "RPBE": -5.0}}, "log₁₀ of the permeability in the fastest direction, in atoms m⁻¹ s⁻¹": {"under B₂H₆ and H₂": {"100 °C": {"r²SCAN": 7.0, "r²SCAN+rVV10": 8.3, "PBEsol": 7.7, "RPBE": 6.6}, "400 °C": {"r²SCAN": 16.2, "r²SCAN+rVV10": 16.9, "PBEsol": 16.5, "RPBE": 16.0}, "800 °C": {"r²SCAN": 20.6, "r²SCAN+rVV10": 21.0, "PBEsol": 20.7, "RPBE": 20.4}}}}, "the lowest form, in r²SCAN": {"form": "The guest lies 1.77 Å from the nearest site, which is one of Si.", "guest's nearest atoms' distances, Å": {"Si": [2.04, 2.04, 2.04], "Ti": [2.61, 2.61, 2.61, 2.61, 2.61, 2.61]}, "guest's Bader charge, e": -1.87, "guest's Bader volume, Å³": 13.8, "quanta of the guest's vibrations, meV": [45, 70, 70], "relaxation volume, Å³": 0.9, "strain energy of the fixed cell, eV": 0.0, "atoms around the guest (x y z from it, Å)": "Si 0.00 -2.04 0.00; Si -1.77 1.02 0.00; Si 1.77 1.02 0.00; Ti -1.51 -0.87 1.94; Ti 0.00 1.75 1.94; Ti 1.51 -0.87 1.94; Ti -1.51 -0.87 -1.94; Ti 0.00 1.75 -1.94; Ti 1.51 -0.87 -1.94; C 0.00 0.00 3.12; C 0.00 0.00 -3.12"}, "the highest saddle for travel within the (0 0 1) plane, in r²SCAN": {"on a hop in which": "the guest moves 1.58 Å and an atom of Si moves 1.06 Å", "form": "The guest lies 0.85 Å from the nearest site, which is one of Si. Site with no atom of its own within 0.7 Å: Si (0.9 Å from the guest). An atom of Si (2.0 Å from the guest) lies off the sites, or shares one.", "guest's nearest atoms' distances, Å": {"Si": [2.03, 2.17, 2.49], "Ti": [2.31, 2.31]}, "guest's Bader charge, e": -1.4, "guest's Bader volume, Å³": 14.6, "quanta of the guest's vibrations across the path, meV": [50, 68], "relaxation volume, Å³": 4.0, "strain energy of the fixed cell, eV": 0.0, "atoms around the guest (x y z from it, Å)": "Si -0.34 2.01 0.00; Si 1.19 -1.81 0.00; Ti -0.31 -0.99 2.07; Ti -0.31 -0.99 -2.07; Si -1.83 -1.69 0.00; Ti 1.23 1.66 1.99; Ti 1.23 1.66 -1.99; Si 2.98 0.73 0.00; Ti -1.89 1.69 2.02; Ti -1.89 1.69 -2.02; C 1.23 -0.09 3.15; C 1.23 -0.09 -3.15"}, "the highest saddle for travel in all three dimensions, in r²SCAN": {"on a hop in which": "the guest moves 2.89 Å", "form": "The guest lies 1.54 Å from the nearest site, which is one of Ti.", "guest's nearest atoms' distances, Å": {"C": [1.5, 1.5], "Ti": [1.92, 1.92]}, "guest's Bader charge, e": 0.92, "guest's Bader volume, Å³": 4.4, "quanta of the guest's vibrations across the path, meV": [120, 133], "relaxation volume, Å³": 10.9, "strain energy of the fixed cell, eV": 0.03, "atoms around the guest (x y z from it, Å)": "C 0.00 -0.86 -1.23; C 0.00 0.86 1.23; Ti -1.92 0.00 0.00; Ti 1.92 0.00 0.00; Ti 0.00 0.89 -2.35; Ti 0.00 -0.89 2.35; Ti 0.00 -2.65 0.01; Ti 0.00 2.65 -0.01; C 1.60 1.78 -1.29; C -1.60 1.78 -1.29; C -1.60 -1.78 1.29; C 1.60 -1.78 1.29; Ti -1.57 -1.78 -2.41; Ti 1.57 -1.78 -2.41; Ti 1.57 1.78 2.41; Ti -1.57 1.78 2.41"}, "path": {"about": "These hops can be repeated without end, with any steps between forms that differ by under 0.35 Å, which are taken to have no barrier and aren't listed. Energies here are r²SCAN's with the quicker settings, which can be 0.1 eV or more off, over form A, which is the lowest. A form with no energy wasn't fully relaxed in DFT, and its shape may be a learned potential's.", "forms": {"A": {"energy, eV": 0.0, "form": "The guest lies 1.77 Å from the nearest site, which is one of Si.", "guest's nearest atoms' distances, Å": {"Si": [2.04, 2.04, 2.04], "Ti": [2.61, 2.61, 2.61, 2.61, 2.61, 2.61]}}, "B": {"energy, eV": null, "form": "The guest lies 0.87 Å from the nearest site, which is one of Si. Site with no atom of its own within 0.7 Å: Si (0.9 Å from the guest). An atom of Si (2.0 Å from the guest) lies off the sites, or shares one.", "guest's nearest atoms' distances, Å": {"Si": [2.04, 2.19, 2.22], "Ti": [2.28, 2.28]}}}, "hops": [{"from": "A", "to": "B", "in which": "the guest moves 1.58 Å and an atom of Si moves 1.06 Å", "top, eV": 1.41}, {"from": "B", "to": "A", "in which": "the guest moves 1.58 Å and an atom of Si moves 1.06 Å", "top, eV": 1.41}]}, "run_times": ["a perfect crystal, relaxed in r²SCAN in VASP, 6 runs (2 to 12 atoms): 68 to 1,081 s each on 32 vCPUs (AMD EPYC, Intel Xeon).", "a perfect crystal, relaxed in PBEsol in VASP, 5 runs (2 to 12 atoms): 35 to 332 s each on 32 vCPUs (AMD EPYC, Intel Xeon).", "a perfect crystal, relaxed in RPBE in VASP, 5 runs (2 to 12 atoms): 33 to 594 s each on 32 vCPUs (AMD EPYC, Intel Xeon).", "a perfect crystal, relaxed in r²SCAN+rVV10 in VASP, 5 runs (2 to 12 atoms): 68 to 914 s each on 32 vCPUs (AMD EPYC, Intel Xeon).", "a reference gas, relaxed in r²SCAN in VASP, with its vibrations, 2 runs (2 to 8 atoms): 197 to 926 s each on 16 vCPUs (AMD EPYC).", "a reference gas, relaxed in PBEsol in VASP, with its vibrations, 2 runs (2 to 8 atoms): 195 to 347 s each on 16 vCPUs (AMD EPYC).", "a reference gas, relaxed in RPBE in VASP, with its vibrations, 2 runs (2 to 8 atoms): 90 to 338 s each on 16 vCPUs (AMD EPYC).", "a reference gas, relaxed in r²SCAN+rVV10 in VASP, with its vibrations, 2 runs (2 to 8 atoms): 550 to 2,376 s each on 16 vCPUs (AMD EPYC).", "single points in r²SCAN and r²SCAN+rVV10 in VASP, with Bader charges by critic2, and r²SCAN's levels on the fine mesh, 6 runs (192 to 193 atoms): 6,792 to 13,836 s each on 32 vCPUs (AMD EPYC, Intel Xeon).", "a PBEsol single point in VASP, on the coarse mesh, 6 runs (192 to 193 atoms): 1,819 to 3,383 s each on 16 vCPUs (AMD EPYC, Intel Xeon).", "a RPBE single point in VASP, on the coarse mesh, 6 runs (192 to 193 atoms): 2,712 to 3,888 s each on 16 vCPUs (AMD EPYC, Intel Xeon).", "a search for forms and paths with the learned potential PET-OMat-S 1.0, which only proposes structures (193 atoms): 935 s on 8 vCPUs (AMD EPYC).", "a search for forms and paths with the learned potential PET-MAD-S 1.6, which only proposes structures (193 atoms): 2,160 s on 8 vCPUs (AMD EPYC).", "the choice of the next runs, with any further paths from the learned potential PET-OMat-S 1.0, 11 runs: 2 to 21 s each on 4 vCPUs (AMD EPYC, Intel Xeon).", "a r²SCAN single point in VASP, to screen a proposed structure, 24 runs (193 atoms): 1,471 to 3,554 s each on 16 vCPUs (AMD EPYC, Intel Xeon).", "a r²SCAN relaxation in VASP, with the guest's force constants (193 atoms): 6,064 s on 32 vCPUs (AMD EPYC).", "a r²SCAN search for a saddle in VASP, with the guest's force constants and a descent to its ends, 7 runs (193 atoms): 5,679 to 27,848 s each on 32 vCPUs (AMD EPYC, Intel Xeon).", "a r²SCAN search for a saddle in VASP, from an elastic band, with the guest's force constants and a descent to its ends, 3 runs (193 atoms): 5,540 to 12,614 s each on 32 vCPUs (AMD EPYC, Intel Xeon).", "PBEsol single points in VASP, with and without spin, 2 runs (193 atoms): 4,624 to 4,949 s each on 16 vCPUs (Intel Xeon)."]}